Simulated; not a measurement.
{"formula": "TiP4O12", "space_group": "C2/c", "property": "band gap", "method": {"name": "HSE06, without phonons or spin–orbit coupling, but for the values that name the coupling", "program": "dft"}, "notes": ["Coordinates of k are in the reciprocal axes of the conventional cell."], "caution": "The crystal's structure or ground state is in some doubt; see the notes after the results.", "values": {"band_gap_eV": 4.18, "gap_type": "direct", "valence_top_at": "zone-boundary point k = (0, 1, 0)", "conduction_bottom_at": "zone-boundary point k = (0, 1, 0)", "least_direct_gap_eV": 4.18, "band_gap_with_spin_orbit_eV": 4.18}, "structure": {"cell": {"a": 8.074, "b": 11.381, "c": 9.364, "beta": 94.24}, "sites": [["Ti", "4e", 0, 0.1165, 0.25], ["P", "8f", 0.046, 0.3277, 0.0349], ["P", "8f", 0.2428, 0.0318, 0.532], ["O", "8f", 0.0046, 0.2877, 0.6084], ["O", "8f", 0.103, 0.2404, 0.1518], ["O", "8f", 0.0976, 0.4066, 0.3963], ["O", "8f", 0.1374, -0.0018, 0.6507], ["O", "8f", 0.1612, 0.1071, 0.415], ["O", "8f", 0.1972, 0.4195, 0.0472]], "relaxed_in": "r²SCAN", "starting_structure": "a calculated one from the Materials Project"}, "ground_state": {"method": "r²SCAN", "program": "dft", "energy_above_hull_meV_per_atom": 39, "band_gap_eV": 2.93, "magnetic_order": "none"}, "notes_on_the_results": {"notes": ["The conduction bands are as low at a point near k = (0, 0.67, 0), to within 0.01 eV.", "Spin–orbit coupling doesn't change the gap in r²SCAN on this structure, and so is taken not to change HSE06's.", "The remaining notes are on the crystal's structure and ground state.", "Another structure of this formula, one from the Materials Project in space group Pbcn, lies 21 meV per atom below the crystal."], "on_the_method": {"known_error": "In our tests on 35 oxides of early transition metals to which it gave over 4 eV, HSE06's gap was always wider than the measured one, mostly an edge of absorption, by 1.0 eV on average."}}, "run_times": {"this_property": ["HSE06 single point with band energies (34 atoms, 24 k-points, bands at 4 k-points): 34 s on 16 vCPUs (AMD EPYC).", "r²SCAN+SOC single point with band energies (34 atoms, 24 k-points, with a search for the band edges over many further k-points): 29 s on 16 vCPUs (AMD EPYC).", "Together these used 17 vCPU-minutes.", "Of these, the runs added for a study of the band edges with spin–orbit coupling (methods run: r²SCAN+SOC) used 7.7 vCPU-minutes.", "A calculation may also rest on runs that weren't added for it."]}}